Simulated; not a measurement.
{"formula": "SrNiF6", "space_group": "R-3m", "property": "point defect", "of": {"defect": "interstitial Ni"}, "method": {"name": "r²SCAN supercell at one k-point, searched from several starting structures in PBEsol, corrected for its size, and set against HSE06's band edges", "program": "VASP 6.6.1, with our DFT code for the band edges and the permittivity, and pydefect 0.10.1 for the correction"}, "notes": ["Charges from +4 to −2 were calculated, in a supercell of 72 atoms whose images lie 9.7 Å apart. There, at one mean-value k-point, away from Γ, VASP relaxed 38 defect structures with PBEsol, and then, with r²SCAN, the best at each charge that the defect held. A relaxation stops, often at its first step in the second functional, once it is predicted to gain under 4 meV more in the first or 8 meV in the second, and that gain is counted. One that runs out of steps may have up to 50 meV left. The size correction (after Kumagai and Oba) uses a static permittivity of 7.5 to 10.2 by axis.", "Only its likeliest places were calculated, so a lower one may have been missed. Only the nearest neighbours are listed, so longer bonds may be left out. The host's Ni may turn high-spin beside a defect, which wasn't sought, so lower states may have been missed.", "The remaining notes are on the crystal's structure and ground state.", "The gap of a halide in r²SCAN is typically 25 to 35% too narrow, by our tests."], "caution": "Some of these results are doubtful; see the notes after them.", "structure": {"cell": {"a": 7.106, "c": 6.625}, "sites": [["Sr", "3a", 0, 0, 0], ["Ni", "3b", 0, 0, 0.5], ["F", "18h", 0.115, 0.885, 0.6614]], "relaxed_in": "r²SCAN", "starting_structure": "a measured one from the Crystallography Open Database"}, "values": {"stable_charges": null, "transition_levels": null, "formation_energy_with_fermi_level_at_valence_band_top_eV": null, "formation_energy_with_fermi_level_in_mid_gap_eV": null}, "ground_state": {"method": "r²SCAN", "program": "our DFT code", "energy_above_hull_meV_per_atom": 0, "magnetic_order": "none"}, "notes_on_the_results": {"notes": ["The band edges are HSE06's, by our DFT code, 3.9 eV apart. Aligned by the mean electrostatic potential, HSE06's valence-band top lies 1.26 eV below r²SCAN's, and its conduction-band bottom 0.69 eV above r²SCAN's, whose gap is 1.98 eV with the supercell's settings. Unless it is said below, a deep level stays put while those edges move, so its depth changes by that edge's shift.", "The defect's levels aren't settled, since at a charge of 0 and −2 a run didn't finish or didn't settle.", "The study goes on without counting those runs of the defect, so none of the numbers below is settled. As the Fermi level rises through the gap, the defect's charge goes from +4 to +3, then +2, then +1, then 0, then −1. (+4/+3) lies 0.09 eV above the valence-band top and 3.84 eV below the conduction-band bottom. (+3/+2) lies 0.46 eV above the valence-band top and 3.48 eV below the conduction-band bottom. (+2/+1) lies 1.67 eV above the valence-band top and 2.27 eV below the conduction-band bottom. (+1/0) lies 2.28 eV above the valence-band top and 1.66 eV below the conduction-band bottom. (0/−1) lies 3.14 eV above the valence-band top and 0.79 eV below the conduction-band bottom.", "At a charge of +4, it has 6 F at 1.73 to 1.90 Å, and one Ni atom has moved 1.5 Å away from it. At a charge of +3, with one unpaired electron and 77% of the atoms' spin on two Ni, it has 6 F at 1.73 to 1.93 Å, and one Ni atom has moved 1.5 Å away from it. At a charge of +2, with four unpaired electrons and 73% of the atoms' spin on two Ni, it has 5 F at 1.76 to 2.05 Å, and one Ni atom has moved 1.5 Å away from it. At a charge of +1, with one unpaired electron and 54% of the atoms' spin on one Ni, it has 6 F at 1.92 to 2.01 Å. At a charge of 0, with four unpaired electrons and 82% of the atoms' spin on three Ni, it has 6 F at 1.92 to 2.03 Å.", "Formation energy, not settled: 1.81 eV with the Fermi level in mid-gap (−2.38 eV at the valence-band top and 1.32 eV at the conduction-band bottom), under the conditions of growth that favour the defect most, with a chemical potential, counted from the element at 0 K, of −4.49 eV for Ni, in equilibrium with solid SrNiF₅ (structure by analogy) and solid NiF₂ from the Materials Project. Under the conditions that favour it least, it costs 0.39 eV more. Where the energy is below zero, the defect would form until it had moved the Fermi level.", "At a charge of −1 the defect can capture a hole from the valence-band top, which frees 3.14 eV. Its luminescence isn't settled, since its levels aren't, so these numbers are only for information. The atoms then move, by 1.9 amu^½ Å in mass-weighted distance, and give 0.72 eV to phonons, so the emission peaks at 2.42 eV. Of that relaxation, 0.38 eV is the correction for the cell's size, mostly for the ions' polarisation beyond it. The motion and its forces are only those within the cell. By the forces that set off that motion, the phonons' mean energy is 54 meV, and so the Huang–Rhys factor is 13. That makes the band 0.47 eV wide at half its height in the cold, and 0.53 eV at 300 K. The two states' parabolas cross 2.0 eV up, which is the classical barrier to capture without light. Any error in HSE06's gap passes into these energies.", "At a charge of +4, +3, 0 and −2 at least one starting structure didn't settle, or rearranged the whole cell, and is left out. Where Ni has a partly filled d or f shell, its levels are less sure, since r²SCAN misplaces such a shell. The spin isn't settled, since with three unpaired electrons the charge of +1 lies only about 0.02 eV higher than with one. That near the valence-band top, and at so high a charge, (+4/+3) may not lie in the gap at all, given the error of the correction for the cell's size.", "The remaining notes are on the crystal's structure and ground state.", "An estimate puts this formula's other structure higher. It rests on a stored DFT result in our DFT code's r²SCAN."], "on_the_method": {"known_error": "This sort of defect wasn't checked systematically, but donors' levels deeper than 0.1 eV were 0.4 eV from measured ones on average, and anion vacancies' 0.6 eV; formation energies were 0.5 eV off for Schottky and Frenkel pairs, nearly all in halides, and a like calculation of neutral oxygen vacancies was 0.8 eV off."}}, "run_times": {"this_property": ["Our DFT code, r²SCAN single point (8 atoms, 100 k-points): 7 s on 4 vCPUs (AMD EPYC).", "Our DFT code, HSE06 single point with band energies (8 atoms, 5×5×5 k-mesh, bands at 3 k-points): 30 s on 16 vCPUs (AMD EPYC).", "Our DFT code, r²SCAN single point with band energies (8 atoms, 176 k-points, bands at 4 k-points): 6 s on 4 vCPUs (AMD EPYC).", "Our DFT code, r²SCAN DFPT Γ-point phonons, permittivity and Born charges with their ground state (8 atoms, 160 k-points, further k-points of its own for the field's response): 22 s on 16 vCPUs (AMD EPYC).", "pydefect, finite-size charge corrections, 44 runs: 2 to 4 s each on 4 vCPUs, summing to 2.0 min.", "Its runs, timed or not, include those on the perfect crystal, and any on an element, but not those behind its hull of competing phases."]}}